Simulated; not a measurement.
{"formula": "TlTaH2Cl8", "space_group": "P-1", "property": "band gap", "method": {"name": "HSE06, without phonons or spin–orbit coupling, but for the values that name the coupling", "program": "dft", "known_error": "We have no test on such crystals, and in our tests on other compounds of early transition metals HSE06 was usually wider than the measured gap, mostly an edge of absorption, by 0.4 to 1.0 eV."}, "notes": ["The change that spin–orbit coupling makes to the gap is from HSE06 made self-consistent with it.", "In our tests on five halides of Tl or Pb, HSE06's gap with the coupling was 0.4 to 1.0 eV narrower than the measured one.", "Coordinates of k are in the reciprocal axes of the conventional cell."], "caution": "The crystal's structure or ground state is in some doubt; see the notes after the results.", "structure": {"cell": {"a": 6.415, "b": 6.2, "c": 8.123, "alpha": 79.03, "beta": 72.62, "gamma": 81.96}, "sites": [["Tl", "1a", 0, 0, 0], ["Ta", "1f", 0.5, 0, 0.5], ["H", "2i", 0.2768, 0.4435, 0.2036], ["Cl", "2i", 0.1682, 0.8378, 0.6348], ["Cl", "2i", 0.2217, 0.4912, 0.0577], ["Cl", "2i", 0.3007, 0.348, 0.4699], ["Cl", "2i", 0.5198, 0.0558, 0.7748]], "relaxed_in": "r²SCAN+rVV10", "starting_structure": "a calculated one from the Alexandria database"}, "values": {"band_gap_eV": 3.55, "gap_type": "direct", "valence_top_at": "zone-boundary point k = (0.5, 0.5, 0)", "conduction_bottom_at": "zone-boundary point k = (0.5, 0.5, 0)", "least_direct_gap_eV": 3.55, "band_gap_with_spin_orbit_eV": 3.48, "least_direct_gap_with_spin_orbit_eV": 3.48}, "ground_state": {"method": "r²SCAN+rVV10", "program": "dft", "energy_above_hull_meV_per_atom": 28, "band_gap_eV": 2.89, "band_gap_with_spin_orbit_eV": 2.8, "magnetic_order": "none"}, "notes_on_the_results": {"notes": ["The remaining notes are on the crystal's structure and ground state.", "The crystal's relaxation moved far from the starting structure."]}, "run_times": {"this_property": ["HSE06 single point with band energies, 2 runs (12 atoms): 12 s (18 k-points, bands at 1 k-point) and 23 s (40 k-points, bands at 4 k-points) on 16 vCPUs (Intel Xeon).", "HSE06+SOC single point with band energies (12 atoms, 18 k-points, bands at 1 k-point): 74 s on 16 vCPUs (Intel Xeon).", "Together these used 29 vCPU-minutes."]}}